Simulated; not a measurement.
{"formula": "Sc4In3Ga", "space_group": "P4/mmm", "property": "relaxed structure and formation energy", "method": {"name": "r²SCAN", "program": "dft", "known_error": "On alloys and other crystals with few anions or none in our tests, it missed measured formation enthalpies by 0.05 eV per atom and volumes by 1.5% on average. Its competing phases and elements may have used any of our builds. Put on one zero, their energies agreed within 0.13 meV per atom in nine of ten, but about one magnetic run in fifty ended in another state."}, "notes": ["A learned potential took the relaxation's first steps, and DFT finished it. No distortion of lower symmetry was looked for, except any that an order of spins or orbitals brings, so the crystal may be unstable against one.", "The hull is built from a list of measured and predicted phases of these elements, in the same method. Most of those were relaxed by a learned potential and then loosely by DFT, which in a few left the potential's cell as it was.", "In our tests the cohesive energies of 22 transition metals missed by 0.4 eV per atom on average, and a compound carries its elements' errors in proportion.", "The states at the Fermi level are averaged over about 0.1 eV.", "A label such as Sc1 counts that element's sites, in the structure's order.", "The formation energy is relative to hcp Sc (ferromagnetic in r²SCAN, unlike the real metal; the moments lower that metal by about 40 meV per Sc atom), tetragonal In and α-Ga.", "Our list of phases has no other structure of this formula, so none was compared.", "r²SCAN can give a metal moments that are too large, or that the real one lacks, and can choose the wrong order."], "caution": "Some of these results are doubtful; see the notes after them.", "values": {"formation_energy_eV_per_atom": -0.572, "energy_above_hull_meV_per_atom": 16, "cohesive_energy_eV_per_atom": 3.84, "band_gap_eV": 0.0, "states_at_fermi_level_per_eV_per_atom": 0.55, "unenhanced_sommerfeld_coefficient_mJ_per_K2_per_mol_of_atoms": 1.3, "density_g_per_cm3": 5.77, "volume_Å3_per_atom": 21.36, "magnetic_order": "antiferromagnetic", "kind_of_order_is_decided_in_this_method": false, "net_moment_μB_per_formula_unit": 0.0, "dimensions_of_bonding": 3, "is_polar": false, "nearest_neighbours_Å": {"Sc–Ga": 2.93, "Sc–In": 3.13}, "neighbours": {"Sc1": "8 In (4 at 3.13 and 4 at 3.15 Å) and 4 Sc at 3.17 Å [cuboctahedron]", "Sc2": "4 Ga at 2.93 Å, 4 In at 3.16 Å and 4 Sc at 3.17 Å [cuboctahedron]", "In1": "8 Sc at 3.15 Å and 4 In at 3.17 Å [cuboctahedron]", "In2": "8 Sc (4 at 3.13 and 4 at 3.16 Å) and 4 In at 3.17 Å [cuboctahedron]", "Ga": "8 Sc at 2.93 Å and 4 Ga at 3.17 Å [cuboctahedron]"}, "lowest_mixture_of_other_formulas": [{"formula": "ScIn", "space_group": "P4/mmm", "share_of_atoms": 0.75, "formation_energy_eV_per_atom": -0.556, "structure_is_from": "the Materials Project"}, {"formula": "ScGa", "space_group": "Cmcm", "share_of_atoms": 0.25, "formation_energy_eV_per_atom": -0.683, "structure_is_from": "the Materials Project"}], "energy_above_that_mixture_meV_per_atom": 16}, "structure": {"cell": {"a": 3.169, "c": 17.018}, "sites": [["Sc", "2g", 0, 0, 0.1297], ["Sc", "2g", 0, 0, 0.389], ["In", "1c", 0.5, 0.5, 0], ["In", "2h", 0.5, 0.5, 0.2582], ["Ga", "1d", 0.5, 0.5, 0.5]], "relaxed_in": "r²SCAN", "before_relaxation": {"source": "a calculated one from the Alexandria database", "space_group": "P4/mmm", "cell": {"a": 3.177, "c": 17.132}, "sites": [["Sc", "2g", 0, 0, 0.1297], ["Sc", "2g", 0, 0, 0.39], ["In", "1c", 0.5, 0.5, 0], ["In", "2h", 0.5, 0.5, 0.2585], ["Ga", "1d", 0.5, 0.5, 0.5]]}}, "notes_on_the_results": {"notes": ["The relaxed crystal is itself among the listed phases, one from Alexandria.", "The magnetic order is undecided, since the lowest states are too close to rank with confidence."]}, "run_times": {"relaxation_and_ground_state": ["The learned potential PET-MAD, first guess at the structure, which DFT may not use (8 atoms): 11 s on 4 vCPUs (Intel Xeon).", "r²SCAN single point, 27 runs: from 9 s (8 atoms, 196 k-points, light settings) to 46 s (8 atoms, 512 k-points, spin-polarised) on 4 vCPUs (AMD EPYC), summing to 9.4 min.", "r²SCAN single point, 10 runs (16 atoms, spin-polarised): from 8 s (100 k-points, light settings) to 30 s (256 k-points) on 16 vCPUs (AMD EPYC), summing to 2.2 min.", "r²SCAN relaxation, 8 runs (spin-polarised): from 15 s (8 atoms, 484 k-points, 4 steps) to 37 s (16 atoms, 256 k-points, 5 steps) on 16 vCPUs (AMD EPYC), summing to 3.1 min.", "r²SCAN single point with band energies (8 atoms, 512 k-points, bands at 162 k-points, spin-polarised): 23 s on 16 vCPUs (AMD EPYC).", "Together these used 2.2 vCPU-hours."]}}